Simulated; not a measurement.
{"formula": "MgHfZr2", "space_group": "P4/mmm", "property": "electric field gradients and quadrupole couplings", "method": {"name": "r²SCAN", "program": "dft", "known_error": "In our tests on 74 crystals, 83 quadrupole couplings of various elements lay typically 10% from the measured ones, and within 25% four times in five, though small ones can be far off."}, "notes": ["The gradients are for atoms at rest. Vzz is the tensor's principal value of largest size. A coupling is the size of eQVzz/h, for the isotope's tabulated quadrupole moment Q (Stone, IAEA, INDC(NDS)-0833, 2021).", "Spin–orbit coupling is left out, which can move the gradients at and beside Hf. In our tests it moved some heavy elements' by next to nothing, and Bi's in Bi₂Se₃ by over half."], "caution": "Some of these results are doubtful; see the notes after them.", "values": {"sites": {"Mg": {"Vzz_1e21_V_per_m2": -1.09, "asymmetry": 0.0, "Vzz_axis": "along c", "isotope": "25Mg", "quadrupole_coupling_size_MHz": 5.25, "highest_NQR_line_MHz": 1.57}, "Hf": {"Vzz_1e21_V_per_m2": 1.65, "asymmetry": 0.0, "isotope": "177Hf", "quadrupole_coupling_size_MHz": 134, "highest_NQR_line_MHz": 28.8}, "Zr": {"Vzz_1e21_V_per_m2": -0.02}}}, "structure": {"cell": {"a": 3.142, "c": 9.296}, "sites": [["Mg", "1a", 0, 0, 0], ["Hf", "1b", 0, 0, 0.5], ["Zr", "2h", 0.5, 0.5, 0.2617]], "relaxed_in": "r²SCAN", "starting_structure": "a calculated one from the Alexandria database"}, "ground_state": {"method": "r²SCAN", "program": "dft", "energy_above_hull_meV_per_atom": 26, "magnetic_order": "none"}, "notes_on_the_results": {"notes": ["At Hf and Zr, a coarser mesh of k-points may change the gradient by up to a quarter, or by 0.04 × 10²¹ V/m² where it is small.", "At Zr the asymmetry comes out as 0.00, and 91Zr's coupling and highest NQR line as 0.065 and 0.02 MHz. Only Vzz is given as a value, and it shows only that the gradient is near zero, since in a metal so small a one may be mostly the k-mesh's noise."]}, "run_times": {"this_property": ["r²SCAN single point with electric field gradients (4 atoms, 10,816 k-points): 10 s on 16 vCPUs (AMD EPYC).", "r²SCAN single point with electric field gradients (4 atoms, 4,056 k-points): 22 s on 4 vCPUs (AMD EPYC).", "Together these used 4.1 vCPU-minutes."]}}